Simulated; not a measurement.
{"formula": "InAl2N3", "space_group": "Cmc2_1", "property": "piezoelectric response", "method": {"name": "r²SCAN, from the Berry phases and stresses of strained cells, the Born charges and the vibrations at Γ, at 0 K", "program": "dft", "known_error": "In our tests of r²SCAN on three crystals like wurtzite, d₃₃ was 2 to 20% from the measured one, and a soft crystal's coefficients, or those whose electrons' and atoms' parts largely cancel, can be much further off."}, "notes": ["The coefficients are the independent ones of one domain, in Voigt's notation, with x along a and y in the plane of a and b. e is for a held strain, and d for a free crystal.", "The remaining notes are on the crystal's structure and ground state.", "The gap in r²SCAN is typically 20 to 30% too narrow, by our tests."], "structure": {"cell": {"a": 9.76, "b": 5.612, "c": 5.199}, "sites": [["In", "4a", 0, 0.178, 0], ["Al", "8b", 0.1717, 0.3368, 0.4945], ["N", "4a", 0, 0.2014, 0.5799], ["N", "8b", 0.185, 0.3514, 0.13]], "relaxed_in": "r²SCAN", "starting_structure": "a calculated one from the Materials Project"}, "values": {"largest_longitudinal_e_C_per_m2": 1.48, "largest_longitudinal_d_pC_per_N": 6.0, "largest_shear_d_pC_per_N": 7.6, "size_of_hydrostatic_d_pC_per_N": 0.7, "largest_longitudinal_g_mV_m_per_N": 55.1, "largest_thickness_coupling_k2_percent": 6.3, "largest_shear_thickness_coupling_k2_percent": 6.7, "largest_clamped_film_e31f_C_per_m2": 1.09, "largest_harvesting_figure_GPa": 11.5, "e_C_per_m2": {"e15": 0.39, "e24": 0.36, "e31": 0.64, "e32": 0.6, "e33": -1.48}, "d_pC_per_N": {"d15": 4.2, "d24": 3.7, "d31": 2.7, "d32": 2.6, "d33": -6.0}, "elastic_constants_GPa": {"C11": 343, "C12": 128, "C13": 102, "C22": 335, "C23": 103, "C33": 334, "C44": 95.9, "C55": 94.1, "C66": 103}}, "ground_state": {"method": "r²SCAN", "program": "dft", "energy_above_hull_meV_per_atom": 7, "magnetic_order": "none"}, "notes_on_the_results": {"notes": ["The longitudinal e is largest in size along c, at −1.48 C/m². Of that, +0.55 comes from the electrons with the atoms held, and −2.03 from the atoms' shifts.", "A plate's most nearly longitudinal thickness vibration has a coupling k² of up to 6.3%, with the plate's normal along c. Along it, the static permittivity with the cell held is 11.0, and the stiffness against stretching is 334 GPa. A shear thickness vibration's k² is up to 6.7%, with the normal along (x, y, z) = (0.57, 0.00, 0.82).", "In a film that its substrate holds in the plane, the transverse coefficient e₃₁,f, which is the charge on its faces for a stretch in the plane, is up to 1.09 C/m² in size, with the film's normal along c. The harvesting figure e₃₁,f²/ε is up to 11.5 GPa, with the normal along c, where the film's relative permittivity is 11.8.", "In size, the largest longitudinal d is 6.0 pC/N, along c. The largest voltage coefficient g of a plate with electrodes on its faces, which is d over the free crystal's permittivity, both along its normal, is 55.1 mV m/N, along c. The largest shear coefficient of any cut is 7.6 pC/N in size, with the field along (x, y, z) = (0.53, 0.00, 0.85), and the shear in a plane that contains the field. The hydrostatic coefficient, which is the polarisation that an equal pressure on all sides gives, is 0.7 pC/N in size. For a field along the polar axis, in whichever sense gives the larger result, the least of the three principal strain coefficients is −2.7 pC/N."]}, "run_times": {"this_property": ["r²SCAN DFPT Γ-point phonons, permittivity and Born charges with their ground state (12 atoms, 120 k-points, 288-point k-mesh for the field's response in a reduced basis): 2.2 min on 16 vCPUs (AMD EPYC).", "r²SCAN single point with Berry-phase polarisation, 7 runs (12 atoms, 5×5×5 k-mesh): 12 to 26 s each on 4 vCPUs (AMD EPYC), summing to 1.9 min.", "Together these used 43 vCPU-minutes."]}}